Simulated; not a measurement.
{"formula": "Y4SbAs2Te", "space_group": "P2/m", "property": "electric field gradients and quadrupole couplings", "method": {"name": "r²SCAN+rVV10", "program": "dft", "known_error": "In our tests on 74 crystals, 83 quadrupole couplings of various elements lay typically 10% from the measured ones, and within 25% four times in five, though small ones can be far off."}, "notes": ["The gradients are for atoms at rest. Vzz is the tensor's principal value of largest size. A coupling is the size of eQVzz/h, for the isotope's tabulated quadrupole moment Q (Stone, IAEA, INDC(NDS)-0833, 2021). A site's number counts its element's sites in the structure's order.", "Spin–orbit coupling is left out, which can move the gradients at and beside Sb and Te. In our tests it moved some heavy elements' by next to nothing, and Bi's in Bi₂Se₃ by over half."], "caution": "Some of these results are doubtful; see the notes after them.", "structure": {"cell": {"a": 7.294, "b": 4.206, "c": 7.378, "beta": 109.15}, "sites": [["Y", "2m", 0.2373, 0, 0.7255], ["Y", "2n", 0.2531, 0.5, 0.2705], ["Sb", "1a", 0, 0, 0], ["As", "1f", 0, 0.5, 0.5], ["As", "1g", 0.5, 0, 0.5], ["Te", "1e", 0.5, 0.5, 0]], "relaxed_in": "r²SCAN+rVV10", "starting_structure": "a calculated one from the Alexandria database"}, "values": {"sites": {"Y1": {"Vzz_1e21_V_per_m2": -2.22, "asymmetry": 0.16}, "Y2": {"Vzz_1e21_V_per_m2": 2.21, "asymmetry": 0.05}, "Sb": {"Vzz_1e21_V_per_m2": -0.88, "asymmetry": 1.0, "isotope": "121Sb", "quadrupole_coupling_size_MHz": 11.5, "highest_NQR_line_MHz": 3.05}, "As1": {"Vzz_1e21_V_per_m2": 0.61, "asymmetry": 0.97, "Vzz_axis": "at 50° to its shortest bond (to Y)", "isotope": "75As", "quadrupole_coupling_size_MHz": 4.6, "highest_NQR_line_MHz": 2.63}, "As2": {"Vzz_1e21_V_per_m2": -0.69, "asymmetry": 0.84, "Vzz_axis": "at 46° to its shortest bond (to Y)", "isotope": "75As", "quadrupole_coupling_size_MHz": 5.18, "highest_NQR_line_MHz": 2.88}, "Te": {"Vzz_1e21_V_per_m2": 2.96, "asymmetry": 0.88}}}, "ground_state": {"method": "r²SCAN+rVV10", "program": "dft", "energy_above_hull_meV_per_atom": 10, "magnetic_order": "none"}, "notes_on_the_results": {"notes": ["At As2, a coarser mesh of k-points changes the gradient by 9%.", "By Löwdin's projections, As1's p orbital along the axis of Vzz holds 1.36 electrons, and the two across it 1.36 each on average; As2's p orbital along the axis of Vzz holds 1.37 electrons, and the two across it 1.37 each on average. These counts move charge from anions to cations, so they compare only between sites with like neighbours, and to about 0.03 electron. In our tests an imbalance of under 0.2 electron followed the gradient poorly.", "At Y1, Y2, Sb and Te, a coarser mesh of k-points may change the gradient by up to a quarter, or by 0.04 × 10²¹ V/m² where it is small.", "Where the asymmetry is near 1, Vzz's sign and axis say little."]}, "run_times": {"this_property": ["r²SCAN+rVV10 single point with electric field gradients, 2 runs (8 atoms): 21 s (864 k-points) and 35 s (1,936 k-points) on 16 vCPUs (AMD EPYC).", "r²SCAN+rVV10 single point (8 atoms, 420 k-points): 16 s on 16 vCPUs (AMD EPYC).", "Together these used 19 vCPU-minutes."]}}